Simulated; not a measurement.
{"film": "Cu", "face": "Cu(111)", "precursor": "Cu(P(CH3)3)Cp", "co_reactants": ["CH3CH(CH3)OH"], "abbreviations": {"CpH": "cyclopentadiene, C5H6", "Cp": "cyclopentadienyl, C5H5"}, "about": "A calculated cycle of thermal atomic layer deposition (ALD), in growth on one face of the film itself, so it says nothing of nucleation on another material. Its values are calculated, and use a measurement only where they say so. The precursor and the process may never have been tried, and volatility wasn't calculated. * marks an adsorbed species, (g) a gas and (s) a solid. Formulas show which atoms are joined, and no multiple bonds.", "caveat": "In rev-vdW-DF2's tests of this slab with Cl, CO and an adatom, a finer k-mesh than the energies' moved an energy of adsorption by up to 0.02 eV (1.4%), a wider cell (where the site was the same) by 0.03 eV (2.2%), and more held layers by 0.04 eV (3.0%), where the percentages are of those energies' mean size.", "series": ["Thermal ALD on Cu(111) with CH3CH(CH3)OH, in which the metal's precursor changes", "Thermal ALD on Cu(111) from Cu(P(CH3)3)Cp, in which the co-reactant changes", "Thermal ALD from Cu(P(CH3)3)Cp and CH3CH(CH3)OH, in which the film or its face changes"], "conditions": "Cu(P(CH3)3)Cp at 10 Pa for 2 s, then CH3CH(CH3)OH at 100 Pa for 10 s, each followed by 5 s in vacuum.", "method": {"slab": "The slab was cut from the crystal at rev-vdW-DF2's lattice (a = 3.608 Å), and is 6.2 Å thick, with its lowest 50% of atoms held.", "dft": "Plane-wave PAW DFT in our DFT code. Each adsorbed fragment and each step was calculated alone on a slab about 11 to 14 Å wide. Learned potentials proposed poses and paths, and rev-vdW-DF2 gave the structures and the adsorbates' harmonic vibrations. r²SCAN+rVV10, optB88-vdW and RPBE are single points on those. optB88-vdW is close kin to rev-vdW-DF2, so their agreement shows little. RPBE has no dispersion, and can leave a molecule unbound on those structures, which acts as a false barrier to its landing, so its kinetics means little for bulky precursors.", "network": "The steps were listed by rule: the loss of each ligand, the scissions of small fragments, chosen transfers of H and of ligands, and the ways to volatile products. A step outside that list may be faster. A metal complex or silane that any of our cycles doses is taken only in the pose in which it lands, even where a step makes it on the face. Some have a form that is lower by 0.2 to about 2 eV, so such a step can be far too slow. A larger ligand breaks down only by the one or two routes that a rough search with the learned potential PET-MAD found easiest, and takes H in one order. That choice matters: for one Ru precursor, adding other cycles' carbon fragments cut the growth 7 to 600 times, and the precursor's own deposition thousands of times.", "rates": "Harmonic transition-state theory, on the adsorbates' own modes less a saddle's lowest, with those under 50 cm⁻¹ raised to that, and ideal gases with their full entropy. There's no tunnelling, and equivalent paths count once. Diffusion and a molecule's landing in its adsorbed state are assumed to have no barrier. An atom joins or leaves a solid, with no barrier, as a bare adatom. On a flat face a lone one usually lies well above the solid, so the last ligand may leave more easily at a real step or island. A metal atom can also do so with one of the face's O, as at a kink, and in a further run with one halogen. Either can give etching, which may or may not be real. Where DFT's layers of a compound film's own elements, or of Al or Zn, gather into islands, atoms also pass straight between those and the solids, which can speed etching as well as growth, though a step's values are a lone adatom's. Other atoms first have to leave theirs.", "simulation": "Our own mean-field rate equations, with 15 sites a nm² and nothing fitted to measurements, ran from the clean face for up to 100 cycles. Residues can go on building up for thousands, so even a growth that isn't marked as still changing may later fall, or stop. By-products never return, one with a metal, Si or B but no C or H leaves no faster than its vapour pressure in that functional allows (where it isn't also a reactant, and the calculated solids and 100 Pa of O2 can make it up; RPBE's is often many powers of ten above the others', and can give false etching), and the face keeps its structure. In a cycle, residues stay on top and block the face, and a solid that their chemical potentials favour is only noted. The precursor was also run by itself, on the steps that all its cycles on this face share, and once more with its metal's carbides, nitrides, oxides and phosphides free to grow and one atomic layer of the film within reach. Any carbon of its own can also become graphite, with no barrier, in a third such run, and in no other. In those three its own O, and its N except on a nitride, are crowded as its other fragments are. No other solid has a surface of its own, so the model can miss the growth of an oxide that ends a real window. The cycles ended sooner only where they repeated exactly, or were very slow to integrate. Any others are marked as still changing if their deposit varied by over 5% plus 0.005 atoms a nm² in the last 30, unless they swing. A swing's mean can depend on the time steps. Bare foreign adatoms that are under 1e-20 a site name no solid, unless the face also holds islands of them, or bare carbon chains.", "crowding": "A fragment's binding weakens as in DFT's layers of it, or of one with the same two or more atoms other than H, and steeply beyond the densest, which a small cell can make too sharp for a large ligand. Any other, and NH3, is raised by the layer's spreading pressure times its van der Waals footprint, and if it's volatile by at most its binding. Any attraction in DFT's layers is left out, unless single atoms gather into islands. A gas with a calculated vapour pressure counts as volatile above 1e-4 Pa, a sharp switch that can itself start or stop the growth. Only this cycle's own layers lend their curves, so another cycle on this face may crowd the same fragment differently. A molecule that may lie on top of the layer takes almost no room, so one that evaporates slowly can pile up past a layer. A metal complex's saddle is raised as its reactants are, and any other by the mean of its two sides. There are no hydrogen bonds between unlike species, so NH3 and H2O are hindered too much. In 5678 of our rev-vdW-DF2 calculations of a fragment or a saddle in a layer of another, made after this rule was chosen, the mean rise was 0.52 eV, and 0.80 eV by this rule, whose mean error was 0.50 eV (77% of the rises' mean size). 40% of those layers were of O, CO, Cl or F, and 75% on pure metals. A full layer can jam, since a step's products need their whole size in it, which can give a false lack of growth. Growth can be very sensitive to those sizes: making one residue 7% smaller cut one cycle's a hundredfold, and giving fragments that differ only in H their own sizes, in place of one, moved some onsets by over 200 K, in several functionals alike. The model also assumes that H crowds only H, that bare metal atoms crowd only each other, that a co-reactant's own O, N, halogen, Si, B, Al or Zn species crowd only each other (but for O beside a halide or oxide precursor), and that all the rest crowd each other. In DFT's layers those groups do crowd each other. The assumption stands in for a real layer's defects and for reactions on top of it, so the groups' amounts can add up to more than a real face holds. One further run has a single group. Where a layer was calculated in two cells, and its lone fragment binds more strongly in the wider one than in the narrower, that gain is left out, as is any smaller repulsion."}, "checks_against_measurements": ["This model missed our pass mark against published processes (70% of each outcome right, and temperatures within 50 K, better than guessing their median and 75% in order). So did an earlier version, whose cases guided its changes. It ran at its own doses, on flat faces, and is fitted to no case, but wasn't built blind to any. Growth counted, self-limited or not, at any temperature that the paper tried, unless one foreign solid stayed favoured. The figures are rev-vdW-DF2's. Its new cases are too few for a pass. Of 6 processes that grew the metal, it grew it in 3, but all of those are just old cases with one more dose. In 6 that grew an oxide or a nitride, it grew no metal, but nothing else either. For 7 precursors, its temperatures of decomposition were a mean 219 K from the published ones (42% of the absolute temperature; +162 K with its sign), or 120 K (23%; +40 K) if their carbon can become graphite, against 85 K for guessing their median. Many of the published ones are only upper bounds, and one is disputed. On the old cases, which are no test of the changes, it grew the metal in 19 of the 24 that did (RPBE in 4, and rev-vdW-DF2 in 2 if every adsorbate crowds every other), and wrongly in 3 of the 11 that didn't. It was off by 78 K (16%; +58 K) in 18 lowest reported temperatures of growth, against 47 K for guessing, and by 267 K (50%; +255 K) in 8 of decomposition, or 126 K (24%; +37 K) with graphite, against 86 K. Temperatures outside 50 to 650 °C count as those ends, and without graphite 9 of the 15 precursors didn't decompose below 650 °C. Most of the processes that grew the metal burn the ligands of Ru, Rh or Ir, and none confirms the model's growth from a chloride, or of a silicide or an aluminide.", "The model also missed our pass mark on published processes for Co, Cu, Ni, Pt, W and four nitrides, with no silicide or aluminide among them. They were listed beforehand, but the model was then changed after runs on closely related cycles, and a few weren't calculated. In rev-vdW-DF2 it grew the metal in 13 of 15 that did (7 if every adsorbate crowds every other, and 4 in RPBE), though two of those were only a Cu precursor's own decomposition. The count stayed at 13 until more of nitrogen's steps were added, which made it 14, but that came after these results had been seen, so the gain is no test. It grew the metal in just 2 of 12 more that had been set aside as poorer tests. It grew a conducting nitride in 2 of 10 that did, and only from 450 °C. Of 28 that gave an oxide, another nitride or nothing, it wrongly grew the conductor in 11 (4 with that crowding), and nothing in 14. With O₂ or O₃ as the only co-reactant, all 12 processes of Co, Cu, Ni and W really gave oxides, but it gave the metal in 7. It was off by a mean 122 K (23% of the absolute temperature; +89 K with its sign) in 11 lowest reported temperatures of growth, most of all on the nitrides, against 79 K for guessing their median. In 11 temperatures of decomposition, many only bounds and none on Cu or Ni, it was off by 264 K (51%; +264 K), or 135 K (26%; +84 K) with graphite, against 66 K. Those figures count as 650 °C the 2 that didn't grow below that, and the 7 that didn't decompose (1 with graphite).", "Against the tabulated enthalpies of 26 whole reactions of 12 precursors (halides, carbonyls and RuO₄), for each molecule of precursor, the mean absolute error was 1.57 eV (47% of the mean size) in rev-vdW-DF2, 1.59 (47%) in r²SCAN+rVV10, 1.94 (57%) in optB88-vdW and 1.76 (52%) in RPBE. Every one was too far uphill in every method, so the methods' spread doesn't show this error. VASP repeated three of them in all but RPBE, and was a further 0.05 to 0.36 eV uphill (2% to 13% of the error). In rev-vdW-DF2, 93 differences between them of over 0.3 eV (5.1 on average) were 15% off, and 95% had the right sign. So rev-vdW-DF2 missed our pass mark (0.5 eV and 15%). For 3 that burn two precursors' ligands, the mean absolute error was 5.53 eV (8.9% of the mean size) in rev-vdW-DF2, 4.46 (7.1%) in r²SCAN+rVV10, 5.67 (9.1%) in optB88-vdW and 4.88 (7.8%) in RPBE. So rev-vdW-DF2 missed our pass mark (the same).", "Against 15 barriers of small molecules on Ru, Rh, Ir and NiAl, derived from measurements (three are those of functionals that match molecular beams, one of them RPBE), the mean absolute error was 0.41 eV (46% of the mean size) in rev-vdW-DF2, 0.50 (55%) in r²SCAN+rVV10, 0.35 (39%) in optB88-vdW and 0.16 (18%) in RPBE. On average rev-vdW-DF2 put the 7 from the gas 0.56 eV (77%) too low, the 5 splittings on the surface 0.29 eV (31%) too low and the 3 recombinations 0.28 eV (22%) too high. In rev-vdW-DF2, 29 differences between them of over 0.2 eV (0.87 on average) were 58% off, and 86% had the right sign. So rev-vdW-DF2 missed our pass mark (0.2 eV and 25%, with differences under 50% off and 85% right in sign). RPBE met it. Trends between faces are barely tested. No measured case had a halogen, a precursor or a large ligand, or was on Mo or a silicide.", "Against 9 binding energies of H, O and small molecules on Ru, Rh and Ir, derived from measurements, the mean absolute error was 0.33 eV (29% of the mean size) in rev-vdW-DF2, 0.49 (43%) in r²SCAN+rVV10, 0.33 (29%) in optB88-vdW and 0.29 (25%) in RPBE. In rev-vdW-DF2, all of them were too strong. RPBE's error is mostly that of NH₃ and two alkanes, which it binds too weakly or not at all. In rev-vdW-DF2, 7 differences between them of over 0.2 eV (0.61 on average) were 25% off, and 100% had the right sign. So rev-vdW-DF2 missed our pass mark (0.2 eV and 25%, with differences under 50% off and 85% right in sign). Trends between faces are barely tested. No measured case had a halogen, a precursor or a large ligand, or was on Mo or a compound."], "this_network": {"fragments": 76, "steps": {"with a saddle": 103, "with no saddle on their lowest proposed path": 1, "with an estimated top": 3}, "layers": 14}, "how_steps_are_given": "Each functional's list is the reaction energy and the barrier (electronic, in eV), and log10 of the rate constant per second at 200, 300 and 400 °C. All are for the bare face, and count from reactants that lie apart, so crowding changes them. A rate is the constant times each reactant's coverage, and a landing's is for one site at its dose's pressure. The bonds and the prefactor are rev-vdW-DF2's, and the prefactor goes with the electronic barrier at 300 °C. The lists of fastest steps rank only scissions, chosen transfers and desorption, and not additions or most other reverse steps, which may be faster.", "cycle": {"simulation": "rev-vdW-DF2's at 475 °C", "outcome": "self-limited growth", "its last cycle's balance for each Cu atom, to two figures, without traces but with side reactions, which an endless supply of gas can make huge": "Cu(P(CH3)3)Cp(g) + 0.84 CH3CH(CH3)OH(g) → Cu(s) + 0.85 CpH(g) + P(CH3)3(g) + 0.84 CH3C(CH3)O(g) + 0.38 C2H2(g) + 0.42 H2(g)", "route": "One closed route along that cycle's net flows, for one unit of Cu. Others run beside it, so its net reaction needn't be the balance.", "net": {"reaction": "Cu(P(CH3)3)Cp(g) + 1/2 CH3CH(CH3)OH(g) → Cu(s) + CpH(g) + P(CH3)3(g) + 1/2 CH3C(CH3)O(g)", "agreement": "The functionals agree on the sign at 300 °C, where they differ by up to 0.19 eV, or 21% of its mean size.", "by_other_methods": {"about": "Enthalpy at 298 K, partly from measurement. The gases and the solid's free atoms are in each method, in Gaussians, with rev-vdW-DF2's vibrations. The atoms condense by their elements' measured enthalpies of sublimation (CRC Handbook, 2000), and a compound forms from its elements in rev-vdW-DF2. It has no spin–orbit coupling, whose lowering of a heavy atom would put deposition further downhill. No rate or simulation uses it. Against the tabulated enthalpies of 12 reductions of gaseous halides and oxides by H₂, the mean absolute error was 0.46 eV (20% of the mean size) in ωB97M-V, 0.55 (23%) in ωB97M(2) and 0.35 (15%) in CCSD(T). So ωB97M-V missed our pass mark (0.5 eV and 15%). On the 26 reactions by which the slabs' methods were checked, the mean absolute error was 0.72 eV (21% of the mean size) in ωB97M-V, 0.85 (25%) in ωB97M(2) and 0.32 (9.4%) in CCSD(T). On the 3 that burn ligands, the mean absolute error was 1.68 eV (2.7% of the mean size) in ωB97M-V, 1.68 (2.7%) in ωB97M(2) and 0.32 (2.1%) in CCSD(T) (on the 1 that gave a value). No scored case had Rh or Ir.", "enthalpy_at_25_°C_eV": {"CCSD(T)": 0.57, "ωB97M-V": 0.06, "ωB97M(2)": 0.59}}}, "doses": [{"dose": "Cu(P(CH3)3)Cp", "sum": "Cu(P(CH3)3)Cp(g) → Cu(s) + P(CH3)3(g) + (Cp)*", "steps": [{"step": "Cu(P(CH3)3)Cp(g) → Cu(P(CH3)3)(Cp)*", "rev-vdW-DF2": [-1.71, 0.0, 3.8, 3.7, 3.7], "r²SCAN+rVV10": [-2.17, 0.0, 3.8, 3.7, 3.7], "optB88-vdW": [-1.86, 0.0, 3.8, 3.7, 3.7], "RPBE": [0.12, 0.12, -2.1, -1.7, -1.4]}, {"step": "Cu(P(CH3)3)(Cp)* → Cu(P(CH3)3)* + (Cp)*", "note": "Its lowest proposed path had no saddle. Any further barrier is the height of a pose on that path over the lowest one.", "rev-vdW-DF2": [-0.26, 0.03, 11.6, 11.7, 11.7], "r²SCAN+rVV10": [-0.29, 0.0, 12.2, 12.2, 12.1], "optB88-vdW": [-0.21, 0.09, 11.0, 11.2, 11.3], "RPBE": [-0.36, 0.08, 11.2, 11.3, 11.4], "log10_prefactor": 12.0}, {"step": "Cu(P(CH3)3)* → Cu* + P(CH3)3*", "rev-vdW-DF2": [0.17, 0.7, 5.1, 6.4, 7.3], "r²SCAN+rVV10": [0.14, 0.63, 5.8, 6.9, 7.7], "optB88-vdW": [0.17, 0.71, 5.0, 6.3, 7.2], "RPBE": [0.54, 1.05, 1.4, 3.3, 4.6], "bonds_at_the_saddle": "Cu–P 2.43 Å", "log10_prefactor": 12.5}, {"step": "P(CH3)3* → P(CH3)3(g)", "rev-vdW-DF2": [1.46, 1.46, 1.7, 4.2, 6.0], "r²SCAN+rVV10": [1.77, 1.77, -1.5, 1.5, 3.7], "optB88-vdW": [1.51, 1.51, 1.2, 3.8, 5.6], "RPBE": [0.48, 0.48, 12.2, 12.8, 13.1], "log10_prefactor": 17.1}, {"step": "Cu* → Cu(s)"}]}, {"dose": "CH3CH(CH3)OH", "sum": "1/2 CH3CH(CH3)OH(g) + (Cp)* → CpH(g) + 1/2 CH3C(CH3)O(g)", "steps": [{"step": "CH3CH(CH3)OH(g) → CH3CH(CH3)OH*", "times": "1/2", "rev-vdW-DF2": [-0.54, 0.0, 5.0, 5.0, 4.9], "r²SCAN+rVV10": [-0.72, 0.0, 5.0, 5.0, 4.9], "optB88-vdW": [-0.62, 0.0, 5.0, 5.0, 4.9], "RPBE": [0.18, 0.18, -0.6, -0.1, 0.3]}, {"step": "CH3CH(CH3)OH* → CH3CH(CH3)O* + H*", "times": "1/2", "rev-vdW-DF2": [-0.13, 1.09, 3.1, 4.8, 6.0], "r²SCAN+rVV10": [-0.41, 1.03, 3.8, 5.4, 6.5], "optB88-vdW": [-0.12, 1.13, 2.7, 4.5, 5.7], "RPBE": [0.24, 1.33, 0.6, 2.7, 4.3], "bonds_at_the_saddle": "O–H 1.40 Å", "log10_prefactor": 14.4}, {"step": "CH3CH(CH3)O* → CH3C(CH3)O* + H*", "times": "1/2", "rev-vdW-DF2": [0.55, 1.13, 3.2, 5.1, 6.3], "r²SCAN+rVV10": [0.63, 1.18, 2.7, 4.6, 6.0], "optB88-vdW": [0.6, 1.18, 2.7, 4.6, 6.0], "RPBE": [0.22, 1.15, 3.0, 4.9, 6.2], "bonds_at_the_saddle": "C–H 1.72 Å", "log10_prefactor": 15.0}, {"step": "(Cp)* + H* → CpH*", "rev-vdW-DF2": [0.39, 1.02, 2.5, 4.4, 5.7], "r²SCAN+rVV10": [0.57, 1.14, 1.2, 3.3, 4.8], "optB88-vdW": [0.33, 1.05, 2.2, 4.1, 5.5], "RPBE": [0.25, 1.02, 2.5, 4.4, 5.7], "bonds_at_the_saddle": "C–H 1.50 Å", "log10_prefactor": 13.3}, {"step": "CpH* → CpH(g)", "rev-vdW-DF2": [0.61, 0.61, 10.7, 11.7, 12.4], "r²SCAN+rVV10": [0.98, 0.98, 6.8, 8.4, 9.6], "optB88-vdW": [0.6, 0.6, 10.9, 11.8, 12.5], "RPBE": [-0.63, 0.0, 13.0, 13.1, 13.1], "log10_prefactor": 17.1}, {"step": "CH3C(CH3)O* → CH3C(CH3)O(g)", "times": "1/2", "rev-vdW-DF2": [0.45, 0.45, 12.1, 12.8, 13.1], "r²SCAN+rVV10": [0.64, 0.64, 10.0, 11.0, 11.7], "optB88-vdW": [0.52, 0.52, 11.4, 12.1, 12.7], "RPBE": [-0.22, 0.0, 13.0, 13.1, 13.1], "log10_prefactor": 16.7}]}]}, "competing_reactions": {"fastest_steps_of_each_reactant_and_ligand": {"Cu(P(CH3)3)(Cp)*": [{"step": "Cu(P(CH3)3)(Cp)* → Cu(P(CH3)3)* + (Cp)*", "values": "as above"}, {"step": "Cu(P(CH3)3)(Cp)* → Cu(Cp)* + P(CH3)3*", "rev-vdW-DF2": [-0.28, 0.41, 7.3, 8.1, 8.7], "r²SCAN+rVV10": [-0.3, 0.43, 7.0, 7.9, 8.4], "optB88-vdW": [-0.25, 0.4, 7.4, 8.2, 8.7], "RPBE": [-0.58, 0.52, 6.2, 7.1, 7.8], "bonds_at_the_saddle": "Cu–P 2.50 Å", "log10_prefactor": 11.7}, {"step": "Cu(P(CH3)3)(Cp)* + H* → Cu(P(CH3)3)* + CpH*", "note": "Its top isn't a converged saddle, but is held where a learned potential's was.", "rev-vdW-DF2": [0.13, 0.69, 6.2, 7.5, 8.4], "r²SCAN+rVV10": [0.29, 0.81, 4.9, 6.4, 7.5], "optB88-vdW": [0.13, 0.73, 5.8, 7.2, 8.1], "RPBE": [-0.1, 0.68, 6.4, 7.6, 8.5], "log10_prefactor": 13.6}, {"step": "Cu(P(CH3)3)(Cp)* → Cu(P(CH3)3)Cp(g)", "rev-vdW-DF2": [1.71, 1.71, -0.7, 2.4, 4.6], "r²SCAN+rVV10": [2.17, 2.17, -5.5, -1.6, 1.2], "optB88-vdW": [1.86, 1.86, -2.2, 1.1, 3.5], "RPBE": [-0.12, 0.0, 13.0, 13.1, 13.1], "log10_prefactor": 17.5}], "CH3CH(CH3)OH*": [{"step": "CH3CH(CH3)OH* → CH3CH(CH3)OH(g)", "rev-vdW-DF2": [0.54, 0.54, 11.0, 11.8, 12.4], "r²SCAN+rVV10": [0.72, 0.72, 9.0, 10.2, 11.0], "optB88-vdW": [0.62, 0.62, 10.1, 11.1, 11.8], "RPBE": [-0.18, 0.0, 13.0, 13.1, 13.1], "log10_prefactor": 16.6}, {"step": "CH3CH(CH3)OH* → CH3CH(CH3)O* + H*", "values": "as above"}, {"step": "CH3CH(CH3)OH* → CH3C(CH3)OH* + H*", "rev-vdW-DF2": [0.96, 1.33, 0.4, 2.6, 4.1], "r²SCAN+rVV10": [0.82, 1.33, 0.4, 2.6, 4.1], "optB88-vdW": [1.02, 1.39, -0.2, 2.1, 3.7], "RPBE": [1.34, 1.42, -0.5, 1.7, 3.3], "bonds_at_the_saddle": "C–H 2.60 Å", "log10_prefactor": 14.3}], "P(CH3)3*": [{"step": "P(CH3)3* → P(CH3)3(g)", "values": "as above"}, {"step": "P(CH3)3* → P(CH3)2* + CH3*", "rev-vdW-DF2": [0.85, 1.66, -4.4, -1.4, 0.7], "r²SCAN+rVV10": [0.63, 1.66, -4.4, -1.4, 0.8], "optB88-vdW": [0.95, 1.71, -4.9, -1.8, 0.4], "RPBE": [1.01, 1.84, -6.2, -2.9, -0.5], "bonds_at_the_saddle": "C–P 2.58 Å", "log10_prefactor": 13.3}], "(Cp)*": [{"step": "(Cp)* → cyclo[CCHCHCHCH]* + H*", "rev-vdW-DF2": [1.16, 1.86, -5.2, -2.1, 0.2], "r²SCAN+rVV10": [1.08, 1.89, -5.5, -2.3, 0.0], "optB88-vdW": [1.2, 1.93, -5.9, -2.6, -0.3], "RPBE": [1.2, 1.89, -5.5, -2.3, 0.0], "bonds_at_the_saddle": "C–H 1.81 Å", "log10_prefactor": 14.3}, {"step": "(Cp)* → CHCHCHCHCH*", "rev-vdW-DF2": [1.5, 1.93, -7.5, -4.0, -1.6], "r²SCAN+rVV10": [1.31, 1.86, -6.7, -3.4, -1.1], "optB88-vdW": [1.56, 2.01, -8.3, -4.7, -2.2], "RPBE": [1.61, 2.07, -9.0, -5.3, -2.7], "bonds_at_the_saddle": "C–C 2.40 Å", "log10_prefactor": 12.9}]}, "the_precursor_alone": {"about": "One dose and purge of the precursor on the clean face at 400 °C, in rev-vdW-DF2's simulation.", "gases_given_off_less_taken_up_per_nm2": {"Cu(P(CH3)3)Cp(g)": -4.4, "P(CH3)3(g)": 4.4, "CpH(g)": 1.5, "C2H2(g)": 0.018}, "left_on_each_nm2": {"(Cp)*": 1.7, "cyclo[CCHCHCHCH]*": 0.53, "Cu(cyclo[CCHCHCHCH])*": 0.43, "CHCCHCHC*": 0.19, "C2*": 0.088}, "one_of_its_routes": "Cu(P(CH3)3)Cp(g) → Cu(s) + P(CH3)3(g) + (Cp)*", "steps": [{"step": "Cu(P(CH3)3)Cp(g) → Cu(P(CH3)3)(Cp)*", "values": "as above"}, {"step": "Cu(P(CH3)3)(Cp)* → Cu(P(CH3)3)* + (Cp)*", "values": "as above"}, {"step": "Cu(P(CH3)3)* → Cu* + P(CH3)3*", "values": "as above"}, {"step": "P(CH3)3* → P(CH3)3(g)", "values": "as above"}, {"step": "Cu* → Cu(s)", "values": "as above"}]}, "by_thermodynamics": {"about": "Each reactant's most favourable overall reaction by itself or with the film, whatever its rate, among the calculated solids and this network's gases, by rev-vdW-DF2's free energy at 300 °C.", "Cu(P(CH3)3)Cp": {"reaction": "2 Cu(s) + Cu(P(CH3)3)Cp(g) → Cu3P(s) + 9/2 C(s) + 7/2 CH4(g)", "agreement": "The functionals agree on the sign at 300 °C, where they differ by up to 0.92 eV, or 18% of its mean size."}, "CH3CH(CH3)OH": {"reaction": "CH3CH(CH3)OH(g) → 1/2 C(s) + 1/2 CO2(g) + 2 CH4(g)", "agreement": "The functionals agree on the sign at 300 °C, where they differ by up to 0.31 eV, or 16% of its mean size."}}, "decomposition_in_the_gas": {"method": "Single points in Gaussian bases in our DFT code, on PBE0-D3(BJ) structures, for the single steps that a search with the learned potential OrbMol-v2 found likeliest. Saddles have transition-state theory's rates, and bonds that break without one a ceiling, from rejoining at every collision. The rates are for 10 Pa of the vapour in 100 Pa of N2, and are forward ones alone, so less is lost where the products rejoin. Surfaces, chains and routes of several steps aren't counted, and can be far faster. Against 5 measured rates of silanes' and aluminium alkyls' eliminations at high pressure, the rates were off by a mean factor of 18.1 in ωB97M-V, 19.8 in PBE0-D3(BJ) and 86.0 in r²SCAN-D4. As free-energy barriers, in ωB97M-V, 8 differences between them of over 0.2 eV (0.68 on average) were 29% off, and 100% had the right sign. So ωB97M-V missed our pass mark (tenfold, with differences under 50% off and 85% right in sign). No transition metal's rate was checked, nor the slowing at low pressure. These rates aren't in the simulation.", "Cu(P(CH3)3)Cp": {"fastest_at_400_°C": "Cu(P(CH3)3)Cp → CuCp + P(CH3)3", "doubts": ["Some of these results are doubtful; see the notes after them."], "log10 of a ceiling on the calculated channels' forward rate per second at 200, 300 and 400 °C": {"ωB97M-V": [-5.2, -1.2, 1.6], "PBE0-D3(BJ)": [-7.0, -2.7, 0.3], "r²SCAN-D4": [-10.7, -5.7, -2.3], "ωB97M(2)": [-9.4, -4.7, -1.4], "CCSD(T)": [-8.1, -3.6, -0.4]}, "notes_on_the_results": {"doubts": ["ωB97M-V's energy of Cu(P(CH3)3)Cp → CuCp + P(CH3)3 is 26 kJ/mol below CCSD(T)'s 240 (both electronic), so the main value is unsure."]}}, "CH3CH(CH3)OH": {"fastest_at_400_°C": "CH3CH(CH3)OH → CH3CHCH2 + H2O", "log10 of the calculated channels' forward rate per second at 200, 300 and 400 °C": {"ωB97M-V": [-16.1, -10.9, -7.3], "PBE0-D3(BJ)": [-15.7, -10.5, -6.9], "r²SCAN-D4": [-14.0, -9.2, -5.6], "ωB97M(2)": [-16.6, -11.3, -7.6], "CCSD(T)": [-16.9, -11.6, -7.8]}}}}, "simulated_growth": {"about": "Simulated every 25 °C. Growth is the metal's atoms a nm² in the last cycle, and counts from 0.15. It's unlimited, as in chemical vapour deposition, if it's over 30 or if a dose of the precursor by itself still deposits over a quarter as much after 200 to 1,900 s of it, on the shared steps, which lack any traps or routes that this cycle's add. That deposit may then still be changing, by tenfold or more. What one reactant deposits otherwise is named at about that share, and etching is a net loss of the metal. Such rates assume an endless supply of gas. Self-limited growth needn't be saturated, since the cycle may clear the residues that stop a reactant by itself. A window is where growth is self-limited, the metal's share of the deposit is within 9 at.% of the film's, the precursor doesn't go on depositing with its residues, and no foreign solid is named. One is named only if it's favoured at the end of every dose (in unlimited growth, of the precursor's), among the elements and the incomplete set of compounds, nearly all binary, that were calculated. The face also has to hold over one atom a nm² of each of its foreign elements, even if only in whole ligands, so a solid may be favoured within a window too. Of several, the one that gains most for each of its atoms is named, though another may be more stable. All four functionals put every checked deposition from a halide, a carbonyl or RuO4 too far uphill, by about half of its enthalpy's mean size, so a lack of growth, or etching, may be false even where they agree.", "doubt": "As the precursor lands, a ligand already lets go of much of its hold on the metal, so its binding includes that, and its first barriers aren't those of the whole molecule. Whether a search finds such a form is partly chance, and can make similar precursors' binding differ by over 2 eV. The precursor's carbon has no sink in the model's main runs, so any that stays shuts the face, and limits the growth by assumption. A lack of deposition by the precursor alone, or a window's upper end, is therefore no sign that it's stable. In the other limit, if its carbon can also become graphite with no barrier, which may be too easy, the precursor alone first goes on depositing at 400 °C in rev-vdW-DF2. Only bare C atoms and chains become graphite, so any other fragments can jam the face, and delay that by over 100 K.", "rev-vdW-DF2": {"outcomes": {"50 to 175 °C": "no growth of Cu", "200 to 450 °C": "no growth of Cu, with solid C favoured", "475 to 525 °C": "self-limited growth", "550 to 650 °C": "no growth of Cu, with solid C favoured"}, "°C": [100, 150, 200, 250, 300, 350, 400], "Cu in a cycle": [0, 0, 0, 0, 0.007, 0.015, 0.034], "Cu from the precursor alone, with no sink for its carbon": [0, 0, 0, 0, 0.016, 0.029, 0.028], "Cu from the precursor alone, if its residues can form solids, and its carbon graphite, with no barrier": [0, 0, 0, 0, 0.016, 0.028, 0.22], "still_changing_in_the_last_cycle": "375 to 450 °C", "earlier_cycles_that_did_grow_where_the_last_doesn't,_if_ten_or_more": {"400 °C": 16}, "C left in broken ligands by its first dose": [0, 0, 0, 0.043, 0.81, 3.0, 6.0], "at_400_°C_where_the_cycles_give_no_growth": {"left_on_each_nm2": {"C2*": 4.5, "CHCCHCHC*": 0.72, "Cu(cyclo[CCHCHCHCH])*": 0.6, "cyclo[CCHCHCHCH]*": 0.16}, "most_limiting_step": "None was confirmed. Making (Cp)* + H* → CpH* ten times faster both ways raises the growth a few cycles later from 0.031 to 0.072, the most of 7 tried that pile up no residue, but that gain fades. Over the last 20 of 200 more cycles the mean growth is 0.0051 with that haste, and 0.0086 without. No other step was followed so long."}}, "r²SCAN+rVV10": {"outcomes": {"50 to 175 °C": "no growth of Cu", "200 to 375 °C": "no growth of Cu, with solid C favoured", "400 to 525 °C": "self-limited growth", "550 to 650 °C": "no growth of Cu, with solid C favoured"}, "°C": [100, 150, 200, 250, 300, 350, 400], "Cu in a cycle": [0, 0, 0, 0, 0.0077, 0.013, 4.8], "Cu from the precursor alone, with no sink for its carbon": [0, 0, 0, 0, 0.015, 0.024, 0.027], "Cu from the precursor alone, if its residues can form solids, and its carbon graphite, with no barrier": [0, 0, 0, 0, 0.016, 0.02, 0.65], "still_changing_in_the_last_cycle": "375 °C", "earlier_cycles_that_did_grow_where_the_last_doesn't,_if_ten_or_more": {"375 °C": 12}, "C left in broken ligands by its first dose": [0, 0, 0, 0.035, 0.71, 2.8, 5.6], "at_375_°C_where_the_cycles_give_no_growth": {"left_on_each_nm2": {"C2*": 3.1, "Cu(cyclo[CCHCHCHCH])*": 1.1, "CHCCHCHC*": 0.8, "CHCCH*": 0.18}, "most_limiting_step": "None was confirmed. Making (Cp)* + H* → CpH* ten times faster both ways raises the growth a few cycles later from 0.023 to 0.052, the most of 7 tried that pile up no residue, but that gain fades. Over the last 20 of 200 more cycles the mean growth is 0.011 with that haste, and 0.01 without. No other step was followed so long."}}, "optB88-vdW": {"outcomes": {"50 to 200 °C": "no growth of Cu", "225 to 450 °C": "no growth of Cu, with solid C favoured", "475 to 550 °C": "self-limited growth", "575 °C": "self-limited growth, with solid C favoured", "600 to 650 °C": "no growth of Cu, with solid C favoured"}, "°C": [100, 150, 200, 250, 300, 350, 400], "Cu in a cycle": [0, 0, 0, 0, 0, 0.012, 0.038], "Cu from the precursor alone, with no sink for its carbon": [0, 0, 0, 0, 0.0084, 0.028, 0.026], "Cu from the precursor alone, if its residues can form solids, and its carbon graphite, with no barrier": [0, 0, 0, 0, 0.0084, 0.024, 0.15], "still_changing_in_the_last_cycle": "375 to 425 °C", "earlier_cycles_that_did_grow_where_the_last_doesn't,_if_ten_or_more": {"400 °C": 19}, "C left in broken ligands by its first dose": [0, 0, 0, 0.014, 0.3, 2.2, 5.8], "at_400_°C_where_the_cycles_give_no_growth": {"left_on_each_nm2": {"C2*": 5.2, "Cu(cyclo[CCHCHCHCH])*": 0.66, "CHCCHCHC*": 0.32, "cyclo[CCHCHCHCH]*": 0.2}, "most_limiting_step": "None was confirmed. Making (Cp)* + H* → CpH* ten times faster both ways raises the growth a few cycles later from 0.035 to 0.083, the most of 8 tried that pile up no residue, but that gain fades. Over the last 20 of 200 more cycles the mean growth is 0.0018 with that haste, and 0.007 without. No other step was followed so long."}}, "RPBE": {"outcomes": {"50 to 450 °C": "no growth of Cu", "475 to 650 °C": "no growth of Cu, with solid C favoured"}, "°C": [100, 150, 200, 250, 300, 350, 400], "Cu in a cycle": [0, 0, 0, 0, 0, 0, 0], "Cu from the precursor alone, with no sink for its carbon": [0, 0, 0, 0, 0, 0, 0], "Cu from the precursor alone, if its residues can form solids, and its carbon graphite, with no barrier": [0, 0, 0, 0, 0, 0, 0], "still_changing_in_the_last_cycle": "575 to 600 °C", "C left in broken ligands by its first dose": [0, 0, 0, 0, 0, 0, 0], "at_400_°C_where_the_cycles_give_no_growth": {"left_on_each_nm2": {"C2*": 0.063}, "most_limiting_step": "(Cp)* + H* → CpH*, in the dose and purge of CH3CH(CH3)OH. Its barrier on the bare face is 1.02 eV. Made ten times faster both ways, it raises the growth a few cycles later from 0.0016 to 0.0039, the most of 7 tried that pile up no residue. Over the last 20 of 200 more cycles the mean growth is 0.0028 with that haste, and 0.0013 without."}}, "rev-vdW-DF2, if every adsorbate crowds every other": {"50 to 200 °C": "no growth of Cu", "225 to 450 °C": "no growth of Cu, with solid C favoured", "475 to 550 °C": "self-limited growth", "575 to 650 °C": "no growth of Cu, with solid C favoured"}}, "one_simulated_cycle": {"about": "Cycle 100 of rev-vdW-DF2's simulation at 475 °C, on each nm². Only the largest amounts are given.", "doses": [{"dose": "Cu(P(CH3)3)Cp", "gases_given_off_less_taken_up": {"Cu(P(CH3)3)Cp(g)": -6.7, "P(CH3)3(g)": 6.7, "CpH(g)": 4.5, "C2H2(g)": 0.46}, "left_after_its_purge": {"C2*": 1.9, "(Cp)*": 0.61, "cyclo[CCHCHCHCH]*": 0.29, "CHCCHCHC*": 0.17, "Cu(cyclo[CCHCHCHCH])*": 0.15}}, {"dose": "CH3CH(CH3)OH", "gases_given_off_less_taken_up": {"CH3CH(CH3)OH(g)": -5.6, "CH3C(CH3)O(g)": 5.6, "H2(g)": 2.8, "C2H2(g)": 2.1, "CpH(g)": 1.1, "CH3C(CH2)OH(g)": 0.01, "CH3CCH(g)": 0.0051}, "left_after_its_purge": {}}]}, "simulated_window_up_to_400_°C": {"rev-vdW-DF2": "none", "r²SCAN+rVV10": "400 °C", "optB88-vdW": "none", "RPBE": "none", "agreement": "The functionals disagree on whether there is one.", "rev-vdW-DF2, if every adsorbate crowds every other": "none", "what the precursor's own deposition leaves of each window if its carbon can also become graphite with no barrier": {"r²SCAN+rVV10": "400 °C"}, "solids_within_a_cycle": "At 475 °C rev-vdW-DF2 favours solid C after Cu(P(CH3)3)Cp, by 1.59 eV an atom. The model keeps such atoms on top, for another dose to remove, so a real film may be less pure, or that solid."}}